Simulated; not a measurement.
{"formula": "CoMnGaO4", "space_group": "P4_122", "property": "effective masses", "method": {"name": "r²SCAN+U without spin–orbit coupling or phonons, as the bare bands' conductivity masses, averaged over each edge's carriers at 300 K", "program": "The DFT code and BoltzTraP2 26.3.1"}, "notes": ["A carrier's mass is the harmonic mean over directions.", "The distance to the next band is the least at one k-point, among the states within 0.1 eV of the edge.", "The masses are averaged over magnetic domains.", "The moments are held in their order, which a real crystal may have lost at 300 K. Another order, even of nearly the same energy, can halve or double a heavy mass.", "Values are capped at 50 mₑ. A heavier mass is only rough, and the interpolation's noise can make it far too light.", "These masses can depend strongly on the U, and with the same U two codes differed by a quarter in one of our tests. Real carriers in such a crystal may hop as small polarons, which are left out.", "The remaining notes are on the crystal's structure and ground state.", "In our tests on oxides, the gap in r²SCAN with a U missed measured ones by 0.5 eV on average, and was about as often too wide as too narrow.", "r²SCAN+U can choose the wrong magnetic order, or give one to a crystal that really has none."], "caution": "Some of these results are doubtful; see the notes after them.", "values": {"electron_mass_mₑ": 1.9, "electron_masses_by_direction_mₑ": {"in the ab plane": 1.3, "along c": "over 50"}, "electron_density_of_states_mass_mₑ": 4.0, "effective_density_of_conduction_states_at_300_K_per_cm3": 2e+20, "distance_to_the_next_conduction_band_of_its_spin_eV": 0.0, "hole_mass_mₑ": 6.5, "hole_masses_by_direction_mₑ": {"in the ab plane": 4.8, "along c": 20}, "hole_density_of_states_mass_mₑ": 7.4, "effective_density_of_valence_states_at_300_K_per_cm3": 5.1e+20, "distance_to_the_next_valence_band_of_its_spin_eV": 0.0}, "structure": {"cell": {"a": 5.883, "c": 8.322}, "sites": [["Co", "4a", 0, 0.246, 0], ["Mn", "4c", 0.2478, 0.2478, 0.375], ["Ga", "4b", 0.5, 0.2457, 0], ["O", "8d", 0.0275, 0.2441, 0.7683], ["O", "8d", 0.2443, 0.4674, 0.9887]], "relaxed_in": "r²SCAN+U (U = 2.3 eV on Co and 1.7 eV on Mn)", "starting_structure": "a calculated one from the Open Quantum Materials Database"}, "ground_state": {"method": "r²SCAN+U", "program": "dft", "energy_above_hull_meV_per_atom": 65, "magnetic_order": "antiferromagnetic"}, "notes_on_the_results": {"notes": ["Electrons: 1.29 mₑ in the ab plane and 53 along c, with a harmonic mean of 1.92. Their density-of-states mass, with all bands and valleys, is 4.00 mₑ. At the edge's own wavevector, the next band of its spin lies 0.04 eV higher. Among the states within 0.1 eV of the edge, that vertical distance falls to zero.", "The magnetic cell is twice as large as the crystal's primitive cell. That folds the bands, so the next band can be the same one, brought from another wavevector."], "on_the_method": {"known_error": "We have no test on magnets or on bands as narrow as its holes', whose masses depend strongly on the functional and the U, and whose real carriers often hop as small polarons."}}, "run_times": {"this_property": ["r²SCAN+U single point with band energies, 9 runs (56 atoms, 96 k-points, spin-polarised): from 4.2 min (bands at 2 k-points) to 16 min (bands at 160 k-points) on 16 vCPUs (Intel Xeon), summing to 80 min.", "BoltzTraP2, band interpolation and Boltzmann transport (56 atoms, 44 bands, 374 irreducible k-points): 7 s on 4 vCPUs (AMD EPYC).", "Together these used 21 vCPU-hours."]}}